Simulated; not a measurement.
{"formula": "Ba2ThCd2Sb4", "space_group": "C2/m", "property": "electric field gradients and quadrupole couplings", "method": {"name": "r²SCAN+rVV10", "program": "dft", "known_error": "In our tests on 74 crystals, 83 quadrupole couplings of various elements lay typically 10% from the measured ones, and within 25% four times in five, though small ones can be far off."}, "notes": ["The gradients are for atoms at rest. Vzz is the tensor's principal value of largest size. A coupling is the size of eQVzz/h, for the isotope's tabulated quadrupole moment Q (Stone, IAEA, INDC(NDS)-0833, 2021). A site's number counts its element's sites in the structure's order.", "Spin–orbit coupling is left out, which can move the gradients at and beside Th and Sb. In our tests it moved some heavy elements' by next to nothing, and Bi's in Bi₂Se₃ by over half.", "We haven't compared a gradient at Th with measurement, so the known error doesn't cover it."], "caution": "The crystal's structure or ground state is in some doubt; see the notes after the results.", "structure": {"cell": {"a": 16.736, "b": 4.588, "c": 8.314, "beta": 110.35}, "sites": [["Ba", "4i", 0.1301, 0, 0.5754], ["Th", "2a", 0, 0, 0], ["Cd", "4i", 0.3235, 0, 0.0091], ["Sb", "4i", 0.2044, 0, 0.212], ["Sb", "4i", 0.4903, 0, 0.2574]], "relaxed_in": "r²SCAN+rVV10", "starting_structure": "a calculated one from the Alexandria database"}, "values": {"sites": {"Ba": {"Vzz_1e21_V_per_m2": 0.44, "asymmetry": 0.75, "isotope": "137Ba", "quadrupole_coupling_size_MHz": 2.53, "highest_NQR_line_MHz": 1.38}, "Th": {"Vzz_1e21_V_per_m2": 13.5, "asymmetry": 0.21, "isotope": "229Th", "quadrupole_coupling_size_MHz": 1015, "highest_NQR_line_MHz": 302}, "Cd": {"Vzz_1e21_V_per_m2": 3.97, "asymmetry": 0.38}, "Sb1": {"Vzz_1e21_V_per_m2": -17.9, "asymmetry": 0.44, "Vzz_axis": "at 73° to its shortest bond (to Cd)", "isotope": "121Sb", "quadrupole_coupling_size_MHz": 236, "highest_NQR_line_MHz": 68.3}, "Sb2": {"Vzz_1e21_V_per_m2": 20.3, "asymmetry": 0.08, "Vzz_axis": "towards a neighbouring Cd", "isotope": "121Sb", "quadrupole_coupling_size_MHz": 266, "highest_NQR_line_MHz": 79.7}}}, "ground_state": {"method": "r²SCAN+rVV10", "program": "dft", "energy_above_hull_meV_per_atom": 0, "magnetic_order": "none"}, "notes_on_the_results": {"notes": ["By Löwdin's projections, Sb1's p orbital along the axis of Vzz holds 1.42 electrons, and the two across it 1.38 each on average; Sb2's p orbital along the axis of Vzz holds 1.29 electrons, and the two across it 1.34 each on average. These counts move charge from anions to cations, so they compare only between sites with like neighbours, and to about 0.03 electron. In our tests an imbalance of under 0.2 electron followed the gradient poorly.", "The remaining notes are on the crystal's structure and ground state.", "In r²SCAN+rVV10, a gap as narrow as this crystal's is often half the real one, or less."]}, "run_times": {"this_property": ["r²SCAN+rVV10 single point with electric field gradients (9 atoms, 128 k-points): 39 s on 4 vCPUs (Intel Xeon).", "r²SCAN+rVV10 single point (9 atoms, 128 k-points): 48 s on 4 vCPUs (Intel Xeon).", "Together these used 5.8 vCPU-minutes."]}}